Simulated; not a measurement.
{"material": "amorphous Si₈₀Mg₂₀ oxynitride with 80% N", "family": "silicate glasses and oxynitrides", "design": {"base": "Si", "second": "Mg", "second_percent": 20, "third": null, "third_percent": 0, "fourth": null, "fourth_percent": 0, "nitrogen": 80}, "nominal_atomic_percent": {"Mg": 8.75, "N": 45.0, "O": 11.25, "Si": 35.0}, "method": "One cell of this glass, which learned potentials quenched from the melt and DFT then relaxed. One cell's values scatter about the glass's. Springs kept the hot anions from pairing. So fast a quench leaves more disorder than a real glass has, and the composition may really crystallise or unmix. VASP then calculated the cells in r²SCAN+rVV10 at one k-point, without spin. A cell counts as relaxed if no force is over 0.15 eV/Å. A learned potential proposes how the ions follow a strain or a field, and directions in which it slides are pinned. That can leave one cell's modulus a fifth too high. The moduli are Voigt's averages, an upper bound. Neighbours are counted within 1.32 times the cation's usual distance to its three nearest anions, and their means are over the cations. The mean bond length averages each kind of bond's median. The formation energy is from the elements' crystals and molecules, whose runs had their own cutoff and k-meshes, with no correction. The electrons' responses are plain r²SCAN's. The spectrum is of independent electrons on a finer mesh, with the empty bands raised by HSE06's shift. Tauc's line is fitted where α is 30,000 to 200,000 per cm, and no gap is given where it ends well below the cells' lowest transitions. The index is at 633 nm, from ε∞ in a finite field, with that spectrum's dispersion.", "check_against_measurements": {"summary": "Against measurements on dense films and bulk glasses of oxides and oxynitrides, this method's mean error, and its root-mean-square error in a change, were: density 1% low and 5% (45 cases); Young's modulus 18% low and 21% (29 cases); index 1% high and 3% (34 cases); dielectric constant κ 3% low and 37% (76 cases); Tauc gap 13% low and 23% (31 cases, and 1 with no value). Over amorphous materials of all sorts, they were 1% high and 2% for 50 bond lengths, and 1% high and 13% for 53 coordination numbers. No formation energy or thermal conductivity was compared.", "properties": {"density": {"bar": "met", "least_change_taken_as_resolved": "12%"}, "Young's modulus": {"bar": "missed, with an error in a change of 21% (23% among films), against a bar of 11% and 64% for predicting no change", "least_change_taken_as_resolved": "26%"}, "refractive index": {"bar": "missed, with an error in a change of 4.1% among films, against a bar of 3.5% and 19% for predicting no change", "least_change_taken_as_resolved": "7%"}, "dielectric constant κ": {"bar": "missed, with an error in a change of 37% (45% among films), against a bar of 15% and 90% for predicting no change", "least_change_taken_as_resolved": "45%"}, "Tauc gap": {"bar": "missed, with an error in a change of 23%, against a bar of 9% and 39% for predicting no change", "least_change_taken_as_resolved": "26%"}, "mean bond length": {"bar": "missed, with an error in a change of 2.7% among films, against a bar of 2% and 22% for predicting no change", "least_change_taken_as_resolved": "4%"}, "mean coordination number": {"bar": "missed, with an error in a change of 13% (15% among films), against a bar of 10% and 69% for predicting no change", "least_change_taken_as_resolved": "17%"}}}, "atoms_in_the_cell": {"Mg": 9, "N": 44, "O": 11, "Si": 34}, "density_g_per_cm3": 2.941, "youngs_modulus_gpa": 204.86, "mean_coordination": 4.163, "mean_bond_length_angstrom": 1.817, "formation_energy_ev_per_atom": -1.457, "bulk_modulus_gpa": 139.544, "shear_modulus_gpa": 81.597, "failures": [], "structure_from_the_learned_potential": {"cubic_cell_side_angstrom": 10.363, "positions_angstrom": {"Mg": [[2.036, 2.537, 6.363], [1.753, 2.073, 3.313], [0.973, 8.535, 7.541], [7.595, 5.456, 2.37], [5.477, 0.842, 6.451], [6.332, 2.993, 3.314], [10.261, 0.133, 9.951], [4.915, 5.998, 8.166], [2.852, 6.726, 5.397]], "N": [[4.375, 2.613, 3.615], [9.855, 4.655, 5.359], [8.513, 2.256, 5.083], [2.461, 9.36, 8.715], [6.549, 3.64, 1.359], [5.532, 2.658, 8.217], [1.414, 0.092, 1.014], [3.734, 8.526, 5.597], [4.79, 8.02, 3.016], [2.597, 0.447, 4.193], [3.207, 8.353, 0.931], [8.519, 6.488, 7.115], [5.397, 0.014, 4.576], [7.375, 8.992, 9.028], [9.24, 6.696, 9.913], [1.104, 6.556, 6.616], [7.21, 4.692, 4.292], [0.817, 7.423, 1.049], [7.705, 0.993, 7.606], [7.003, 5.015, 9.195], [1.913, 6.609, 9.165], [5.228, 0.034, 8.542], [7.297, 1.158, 10.337], [8.022, 3.612, 7.064], [4.412, 4.565, 9.797], [0.913, 8.66, 3.183], [2.244, 3.812, 8.115], [5.954, 9.136, 0.651], [4.628, 7.662, 9.054], [2.108, 3.765, 4.53], [3.166, 5.415, 2.238], [4.596, 5.499, 4.148], [10.265, 3.198, 2.967], [0.109, 2.205, 7.222], [9.007, 9.354, 0.859], [0.791, 4.886, 0.817], [3.286, 1.673, 9.573], [6.364, 7.372, 5.167], [0.802, 5.962, 3.404], [9.355, 7.383, 4.96], [3.324, 0.903, 6.808], [5.821, 5.011, 6.678], [10.142, 4.78, 8.67], [0.555, 2.24, 9.993]], "O": [[7.971, 1.761, 2.55], [10.308, 0.724, 3.83], [7.911, 9.15, 6.343], [5.784, 6.018, 1.461], [1.233, 9.597, 5.81], [3.459, 5.85, 6.978], [8.899, 7.059, 2.331], [4.301, 0.266, 2.104], [9.011, 3.355, 0.739], [9.834, 9.623, 8.217], [1.992, 2.657, 1.534]], "Si": [[0.288, 3.293, 1.103], [0.462, 5.929, 9.872], [5.865, 4.74, 0.244], [5.69, 8.879, 9.288], [3.825, 3.241, 8.991], [4.558, 6.362, 2.592], [9.431, 7.734, 0.858], [4.26, 0.882, 3.619], [2.009, 1.514, 0.34], [8.567, 5.67, 8.685], [1.651, 8.883, 1.532], [7.902, 7.605, 5.878], [6.429, 1.295, 8.818], [1.584, 5.931, 1.863], [3.475, 0.334, 8.445], [7.7, 2.463, 1.018], [9.927, 6.189, 6.124], [3.556, 4.153, 3.657], [4.61, 9.075, 1.657], [2.085, 5.618, 7.728], [0.573, 4.408, 4.09], [9.24, 1.942, 3.604], [10.142, 7.338, 3.487], [2.932, 9.985, 5.761], [1.063, 9.97, 4.207], [8.281, 9.713, 7.808], [3.046, 7.964, 9.547], [5.147, 8.623, 4.639], [8.831, 2.103, 6.851], [5.986, 5.62, 5.17], [7.5, 9.748, 0.271], [6.544, 4.023, 7.76], [0.56, 3.214, 8.521], [8.294, 3.966, 5.393]]}}, "structure_relaxed_by_dft": {"cubic_cell_side_angstrom": 10.354, "positions_angstrom": {"Mg": [[2.052, 2.553, 6.358], [1.738, 2.074, 3.319], [0.973, 8.53, 7.525], [7.576, 5.449, 2.374], [5.475, 0.851, 6.439], [6.334, 2.981, 3.337], [10.256, 0.137, 9.943], [4.91, 5.982, 8.169], [2.846, 6.717, 5.391]], "N": [[4.372, 2.611, 3.606], [9.841, 4.659, 5.353], [8.5, 2.252, 5.08], [2.46, 9.353, 8.694], [6.544, 3.641, 1.369], [5.521, 2.653, 8.208], [1.411, 0.09, 1.01], [3.721, 8.52, 5.579], [4.792, 8.015, 3.016], [2.592, 0.446, 4.181], [3.205, 8.34, 0.928], [8.513, 6.487, 7.108], [5.394, 0.021, 4.572], [7.373, 8.988, 9.023], [9.224, 6.692, 9.903], [1.107, 6.554, 6.609], [7.197, 4.688, 4.292], [0.807, 7.41, 1.042], [7.705, 0.991, 7.61], [6.996, 5.006, 9.192], [1.917, 6.608, 9.157], [5.219, 0.029, 8.523], [7.28, 1.155, 10.333], [8.017, 3.606, 7.064], [4.408, 4.558, 9.789], [0.912, 8.645, 3.171], [2.245, 3.813, 8.106], [5.952, 9.113, 0.651], [4.629, 7.654, 9.038], [2.106, 3.763, 4.526], [3.168, 5.412, 2.241], [4.59, 5.496, 4.155], [10.254, 3.19, 2.97], [0.117, 2.206, 7.203], [9.001, 9.352, 0.875], [0.787, 4.883, 0.82], [3.287, 1.673, 9.567], [6.355, 7.367, 5.174], [0.801, 5.957, 3.396], [9.344, 7.381, 4.953], [3.321, 0.912, 6.797], [5.807, 4.999, 6.676], [10.136, 4.778, 8.663], [0.568, 2.24, 9.978]], "O": [[7.963, 1.75, 2.548], [10.29, 0.712, 3.828], [7.913, 9.152, 6.33], [5.78, 6.011, 1.462], [1.23, 9.583, 5.801], [3.46, 5.85, 6.971], [8.878, 7.041, 2.327], [4.291, 0.259, 2.099], [9.007, 3.327, 0.738], [9.833, 9.614, 8.214], [1.994, 2.657, 1.539]], "Si": [[0.291, 3.291, 1.098], [0.463, 5.936, 9.867], [5.861, 4.734, 0.247], [5.688, 8.87, 9.275], [3.822, 3.236, 8.979], [4.558, 6.36, 2.598], [9.413, 7.729, 0.859], [4.258, 0.887, 3.609], [2.013, 1.512, 0.342], [8.559, 5.664, 8.677], [1.65, 8.872, 1.527], [7.897, 7.604, 5.872], [6.417, 1.288, 8.811], [1.587, 5.929, 1.857], [3.472, 0.338, 8.432], [7.684, 2.457, 1.019], [9.922, 6.191, 6.118], [3.554, 4.152, 3.652], [4.608, 9.06, 1.656], [2.083, 5.617, 7.722], [0.572, 4.406, 4.091], [9.228, 1.937, 3.604], [10.129, 7.329, 3.479], [2.928, 9.982, 5.755], [1.062, 9.954, 4.195], [8.278, 9.706, 7.801], [3.047, 7.959, 9.526], [5.144, 8.617, 4.639], [8.826, 2.096, 6.846], [5.977, 5.617, 5.174], [7.495, 9.737, 0.279], [6.538, 4.016, 7.755], [0.564, 3.21, 8.505], [8.284, 3.967, 5.391]]}}, "run_times": ["melt and quench on the learned potential PET-MAD-S 1.6 (with VASP's single points, to correct its pressure), 6 runs (98 to 103 atoms): 8,629 to 11,036 s each on 4 vCPUs (AMD EPYC).", "r²SCAN+rVV10 relaxation in VASP, 6 runs (98 to 103 atoms): 197 to 408 s each on 16 vCPUs (AMD EPYC, Intel Xeon).", "r²SCAN response to a field in VASP, 4 runs (98 to 103 atoms): 571 to 985 s each on 16 vCPUs (AMD EPYC).", "r²SCAN+rVV10 force constants in VASP, 4 runs (98 to 103 atoms): 360 to 724 s each on 16 vCPUs (AMD EPYC, Intel Xeon).", "r²SCAN+rVV10 elastic constants in VASP, 6 runs (98 to 103 atoms): 532 to 860 s each on 16 vCPUs (AMD EPYC, Intel Xeon).", "HSE06 levels in VASP, 4 runs (98 to 103 atoms): 72 to 166 s each on 16 vCPUs (AMD EPYC, Intel Xeon).", "r²SCAN optical spectrum in VASP, 4 runs (98 to 103 atoms): 332 to 586 s each on 16 vCPUs (AMD EPYC, Intel Xeon)."]}